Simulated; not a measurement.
{"formula": "MgCu3P2", "space_group": "C2/m", "property": "orbital make-up of the electronic states", "method": {"name": "r²SCAN, with Löwdin's projections of the states", "program": "our DFT code", "known_error": "In our tests on 61 crystals, our DFT code and VASP agreed within 0.05 eV on a centre and 1 point on a share nine times in ten, but another choice of orbitals often changes a share by 10 to 60% of itself, and typically moves a centre by 0.1 eV, or by 0.3 for an early metal's d and 0.7 for a metal's p."}, "notes": ["Our DFT code projects the states on free atoms' orbitals, made orthogonal by Löwdin's method, and our own script averages over energy, so counts and shares are approximate.", "A shell's centre is the mean energy of the middle 80% of its filled states, over all its element's atoms, and its marks are the means around their 10% and 90% points. Its count includes its share of the bonds, so a formally empty shell has one too.", "Energies are from the Fermi level, and states are counted down to −12 eV, or −17 for P 3p. A shell may have gaps between its marks, so its centre is a mean and needn't be a level. Weight in a distant band can pull a mark far out, and the centre too.", "Densities of states are of both spins, and are converged to about 5%, except beside narrow peaks and in dips. Those at the Fermi level are averaged over about 0.1 eV, so beside a steep edge they take in its tail."], "caution": "Some of these results are doubtful; see the notes after them.", "structure": {"cell": {"a": 14.677, "b": 3.8, "c": 6.816, "beta": 116.87}, "sites": [["Mg", "4i", 0.1578, 0, 0.0542], ["Cu", "4i", 0.0531, 0, 0.3796], ["Cu", "4i", 0.317, 0, 0.5745], ["Cu", "4i", 0.3959, 0, 0.3059], ["P", "4i", 0.2028, 0, 0.7143], ["P", "4i", 0.4888, 0, 0.8289]], "relaxed_in": "r²SCAN", "starting_structure": "a calculated one from the Alexandria database"}, "values": {"filled_shells": {"Cu 3d": {"electrons_per_atom": 9.7, "centre_eV": -3.74, "lower_mark_eV": -5.3, "upper_mark_eV": -2.4}, "P 3p": {"electrons_per_atom": 4.4, "centre_eV": -4.66, "lower_mark_eV": -7.5, "upper_mark_eV": -1.1}}, "states_at_the_fermi_level_per_eV_per_atom": 0.2, "mean_states_per_eV_per_atom_in_ranges_from_the_fermi_level": {"−1.5 to 0 eV": 0.32, "−0.3 to 0 eV": 0.18, "0 to 0.3 eV": 0.19, "0 to 1.5 eV": 0.18}, "shares_at_the_fermi_level_percent": {"P 3p": 39, "Cu 3d": 21, "the rest": 40}, "states_at_the_fermi_level_per_eV_per_atom_of_its_element": {"Cu 3d": 0.083, "P 3p": 0.23}}, "ground_state": {"method": "r²SCAN", "program": "our DFT code", "energy_above_hull_meV_per_atom": 77, "magnetic_order": "none"}, "notes_on_the_results": {"notes": ["Within 1.5 eV of the Fermi level the density of states, per eV and atom and averaged over about 0.1 eV, is highest (0.57) at the lower end of that range. Within 1.5 eV of the Fermi level it is lowest (0.16) at +0.95 eV.", "The rest of the states lies in shells that aren't named, such as most elements' outer s, or in no orbital, as between the atoms. At the Fermi level it is so large that the named shells are a poor description. Most metals' empty p shells aren't projected on, so their neighbours' counts and shares take in part of that weight."]}, "run_times": {"this_property": ["Our DFT code, r²SCAN single point with density of states (12 atoms, 600 k-points, 3,564-point k-mesh for the density of states): 63 s on 16 vCPUs (AMD EPYC)."]}}